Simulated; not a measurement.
{"formula": "Ba2Pd6CuSi", "space_group": "C2/m", "property": "relaxed structure and formation energy", "method": {"name": "r²SCAN", "program": "dft", "known_error": "On alloys and other crystals with few anions or none in our tests, it missed measured formation enthalpies by 0.05 eV per atom and volumes by 1.5% on average. Its competing phases and elements may have used any of our builds. Put on one zero, their energies agreed within 0.13 meV per atom in nine of ten, but about one magnetic run in fifty ended in another state."}, "notes": ["A learned potential took the relaxation's first steps, and DFT finished it. No distortion of lower symmetry was looked for, except any that an order of spins or orbitals brings, so the crystal may be unstable against one.", "The hull is built from a list of measured and predicted phases of these elements, in the same method. Most of those were relaxed by a learned potential and then loosely by DFT, which in a few left the potential's cell as it was.", "In our tests the cohesive energies of 22 transition metals missed by 0.4 eV per atom on average, and a compound carries its elements' errors in proportion.", "The states at the Fermi level are averaged over about 0.1 eV.", "A label such as Pd1 counts that element's sites, in the structure's order.", "The formation energy is relative to bcc Ba, fcc Pd (ferromagnetic in r²SCAN, unlike the real metal; the moments lower that metal by about 10 meV per Pd atom), fcc Cu and diamond Si.", "Our list of phases has no other structure of this formula, so none was compared."], "structure": {"cell": {"a": 11.844, "b": 5.663, "c": 8.062, "beta": 129.2}, "sites": [["Ba", "4i", 0.2649, 0, 0.8141], ["Pd", "4i", 0.2515, 0, 0.3777], ["Pd", "8j", 0.0207, 0.2449, 0.2872], ["Cu", "2a", 0, 0, 0], ["Si", "2d", 0, 0.5, 0.5]], "relaxed_in": "r²SCAN", "before_relaxation": {"source": "a calculated one from the Alexandria database", "space_group": "C2/m", "cell": {"a": 11.927, "b": 5.767, "c": 8.114, "beta": 128.72}, "sites": [["Ba", "4i", 0.267, 0, 0.8151], ["Pd", "4i", 0.252, 0, 0.3774], ["Pd", "8j", 0.0214, 0.2438, 0.2902], ["Cu", "2a", 0, 0, 0], ["Si", "2d", 0, 0.5, 0.5]]}}, "values": {"formation_energy_eV_per_atom": -0.543, "energy_above_hull_meV_per_atom": 55, "cohesive_energy_eV_per_atom": 4.27, "band_gap_eV": 0.0, "states_at_fermi_level_per_eV_per_atom": 0.33, "unenhanced_sommerfeld_coefficient_mJ_per_K2_per_mol_of_atoms": 0.77, "density_g_per_cm3": 7.96, "volume_Å3_per_atom": 20.95, "magnetic_order": "none", "dimensions_of_bonding": 3, "is_polar": false, "nearest_neighbours_Å": {"Pd–Si": 2.37, "Pd–Cu": 2.57, "Ba–Pd": 3.17}, "neighbours": {"Ba": "11 Pd at 3.17 to 3.58 Å and 2 Cu at 3.57 Å", "Pd1": "1 Si at 2.44 Å, 1 Cu at 2.58 Å, 4 Pd (2 at 2.72 and 2 at 2.73 Å) and 3 Ba (2 at 3.17 and 1 at 3.42 Å)", "Pd2": "1 Si at 2.37 Å, 1 Cu at 2.57 Å, 4 Pd at 2.72 to 2.89 Å and 4 Ba at 3.25 to 3.58 Å", "Cu": "6 Pd (4 at 2.57 and 2 at 2.58 Å) and 4 Ba at 3.57 Å", "Si": "6 Pd (4 at 2.37 and 2 at 2.44 Å)"}, "shortest_distances_of_other_pairs_Å": {"Ba–Si": 3.77}, "lowest_mixture_of_other_formulas": [{"formula": "BaPd4Si", "space_group": "Pnma", "share_of_atoms": 0.6, "formation_energy_eV_per_atom": -0.672, "structure_is_by_analogy": true}, {"formula": "BaPd2", "space_group": "Fd-3m", "share_of_atoms": 0.3, "formation_energy_eV_per_atom": -0.648, "structure_is_from": "the Materials Project"}, {"formula": "Cu", "share_of_atoms": 0.1}], "energy_above_that_mixture_meV_per_atom": 55}, "notes_on_the_results": {"notes": ["No lower state came from starting with parallel spins."]}, "run_times": {"relaxation_and_ground_state": ["The learned potential PET-MAD, first guess at the structure, which DFT may not use (10 atoms): 17 s on 4 vCPUs (AMD EPYC).", "r²SCAN single point, 2 runs (10 atoms): 14 s (180 k-points, light settings) and 20 s (45 k-points, spin-polarised) on 4 vCPUs (AMD EPYC).", "r²SCAN single point, 3 runs (10 atoms): from 8 s (180 k-points, spin-polarised, light settings) to 14 s (486 k-points) on 16 vCPUs (AMD EPYC), summing to 33 s.", "r²SCAN relaxation (10 atoms, 200 k-points, 6 steps): 14 s on 16 vCPUs (AMD EPYC).", "r²SCAN single point with band energies (10 atoms, 240 k-points, bands at 300 k-points): 24 s on 16 vCPUs (AMD EPYC).", "Together these used 22 vCPU-minutes."]}}